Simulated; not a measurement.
{"series": "Ions by the loss of Cp from MCp(OH), in the gas", "what_changes": "the central atom, M", "about": "These values are gathered from the members' own records, and the series may have further members that aren't given here. A pair of members is compared in the methods that have both. The methods disagree on it if two put it in opposite orders, each by more than any stated margin, and it's otherwise too close to tell if one is within that margin. Signs are counted likewise. A percentage is null where the mean size is within the margin. Agreement between methods doesn't show that they're right.", "quantities": [{"quantity": "the threshold at 0 K of dissociative attachment, with the electron on what is lost, in eV", "methods_and_checks": ["A threshold is the least energy that an electron has to bring for the parts at rest, with no barrier or resonance calculated, and a negative one means that the step gives out energy. Single points in PySCF, in a triple-zeta basis with diffuse functions (quadruple zeta for CCSD(T)), on ωB97X-D3(BJ) structures, with a shared spin–orbit shift and, unless the value is vertical, zero-point energy. A member may never have been made. Each ion has the lowest form that any start reached. Other isomers weren't searched for, and may lie lower. Thresholds of attachment aren't checked against measurements."], "members": [{"member": "e⁻ + TiCp(OH) → Ti(OH) + Cp⁻", "note": "The doublet of Ti(OH) lies too close to its quartet to be sure of its spin.", "ωB97M-V": 2.75, "PBE0-D3(BJ)": 2.71, "r²SCAN-D4": 2.7, "B2GP-PLYP-D3(BJ)": 2.83, "CCSD(T)": 3.04}, {"member": "e⁻ + ZrCp(OH) → Zr(OH) + Cp⁻", "note": "In the reference determinant of B2GP-PLYP-D3(BJ), Zr(OH) is a mixture of spins (⟨S²⟩ is 0.98, against 0.75 for a pure doublet), which makes B2GP-PLYP-D3(BJ) less sure.", "ωB97M-V": 2.69, "PBE0-D3(BJ)": 3.01, "r²SCAN-D4": 2.94, "B2GP-PLYP-D3(BJ)": 2.91, "CCSD(T)": 2.72}, {"member": "e⁻ + HfCp(OH) → Hf(OH) + Cp⁻", "note": "In ωB97M-V, HfCp(OH) is a mixture of spins (⟨S²⟩ is 0.31, against 0.00 for a pure singlet), and no energy is corrected for that.", "ωB97M-V": 2.53, "PBE0-D3(BJ)": 2.59, "r²SCAN-D4": 2.65, "B2GP-PLYP-D3(BJ)": 2.59, "CCSD(T)": 2.46}, {"member": "e⁻ + VCp(OH) → V(OH) + Cp⁻", "ωB97M-V": 2.8, "PBE0-D3(BJ)": 2.75, "r²SCAN-D4": 2.76, "B2GP-PLYP-D3(BJ)": 2.85, "CCSD(T)": 3.09}, {"member": "e⁻ + CrCp(OH) → Cr(OH) + Cp⁻", "ωB97M-V": 1.51, "PBE0-D3(BJ)": 1.44, "r²SCAN-D4": 1.42, "B2GP-PLYP-D3(BJ)": 1.55, "CCSD(T)": 1.76}, {"member": "e⁻ + MoCp(OH) → Mo(OH) + Cp⁻", "ωB97M-V": 2.32, "PBE0-D3(BJ)": 2.23, "r²SCAN-D4": 2.09, "B2GP-PLYP-D3(BJ)": 2.52, "CCSD(T)": 2.44}, {"member": "e⁻ + MnCp(OH) → Mn(OH) + Cp⁻", "ωB97M-V": 1.56, "PBE0-D3(BJ)": 1.45, "r²SCAN-D4": 1.4, "B2GP-PLYP-D3(BJ)": 1.46, "CCSD(T)": 1.58}, {"member": "e⁻ + FeCp(OH) → Fe(OH) + Cp⁻", "note": "The methods disagree on the spin of Fe(OH): the quartet is lower in ωB97M-V, by up to 0.06 eV. The relaxed Fe(OH) is taken as the sextet in every method.", "ωB97M-V": 1.95, "PBE0-D3(BJ)": 1.81, "r²SCAN-D4": 1.91, "B2GP-PLYP-D3(BJ)": 1.77, "CCSD(T)": 2.01}, {"member": "e⁻ + NiCp(OH) → Ni(OH) + Cp⁻", "note": "ωB97M-V is 0.46 eV from CCSD(T) for this value, so the main value is unsure. In the reference determinant of CCSD(T), Ni(OH) is a mixture of spins (⟨S²⟩ is 1.36, against 0.75 for a pure doublet), which makes CCSD(T) and B2GP-PLYP-D3(BJ) less sure. Its own record has more doubts.", "ωB97M-V": 1.65, "PBE0-D3(BJ)": 1.75, "r²SCAN-D4": 1.99, "B2GP-PLYP-D3(BJ)": 1.99, "CCSD(T)": 2.11}, {"member": "e⁻ + PdCp(OH) → Pd(OH) + Cp⁻", "note": "The methods disagree on the spin of PdCp(OH): the singlet is lower in B2GP-PLYP-D3(BJ), by up to 0.06 eV. The relaxed PdCp(OH) is taken as the triplet in every method. ωB97M-V is 0.35 eV from CCSD(T) for this value, so the main value is unsure.", "ωB97M-V": 0.27, "PBE0-D3(BJ)": 0.53, "r²SCAN-D4": 0.89, "B2GP-PLYP-D3(BJ)": 0.55, "CCSD(T)": 0.62}, {"member": "e⁻ + PtCp(OH) → Pt(OH) + Cp⁻", "ωB97M-V": 1.5, "PBE0-D3(BJ)": 1.65, "r²SCAN-D4": 1.73, "B2GP-PLYP-D3(BJ)": 1.9, "CCSD(T)": 1.79}, {"member": "e⁻ + CuCp(OH) → Cu(OH) + Cp⁻", "note": "The double hybrid lies 0.70 eV outside the other functionals' range for this value. Either side may be wrong, as where one determinant describes a species badly.", "ωB97M-V": 0.28, "PBE0-D3(BJ)": 0.46, "r²SCAN-D4": 0.8, "B2GP-PLYP-D3(BJ)": -0.43, "CCSD(T)": 0.44}, {"member": "e⁻ + GeCp(OH) → Ge(OH) + Cp⁻", "ωB97M-V": 0.99, "PBE0-D3(BJ)": 1.09, "r²SCAN-D4": 1.06, "B2GP-PLYP-D3(BJ)": 1.08, "CCSD(T)": 1.03}, {"member": "e⁻ + SnCp(OH) → Sn(OH) + Cp⁻", "ωB97M-V": 0.86, "PBE0-D3(BJ)": 0.93, "r²SCAN-D4": 0.92, "B2GP-PLYP-D3(BJ)": 0.98, "CCSD(T)": 0.94}], "agreement": {"margin": 0.05, "all methods": {"on_each_member's_sign": {"agree": 13, "disagree": 1}, "on_each_pair's_order": {"agree": 79, "disagree": 5, "too_close_to_tell": 7}}, "PBE0-D3(BJ) against ωB97M-V": {"on_each_member's_sign": {"agree": 14, "disagree": 0}, "on_each_pair's_order": {"agree": 84, "disagree": 3, "too_close_to_tell": 4}, "mean_difference": 0.0529, "mean_absolute_difference_as_percent_of_the_mean_size": 7.4, "mean_absolute_difference_in_changes_between_members_as_percent_of_their_mean_size": 16.4}, "r²SCAN-D4 against ωB97M-V": {"on_each_member's_sign": {"agree": 14, "disagree": 0}, "on_each_pair's_order": {"agree": 81, "disagree": 4, "too_close_to_tell": 6}, "mean_difference": 0.114, "mean_absolute_difference_as_percent_of_the_mean_size": 11.9, "mean_absolute_difference_in_changes_between_members_as_percent_of_their_mean_size": 28.4}, "B2GP-PLYP-D3(BJ) against ωB97M-V": {"on_each_member's_sign": {"agree": 13, "disagree": 1}, "on_each_pair's_order": {"agree": 82, "disagree": 5, "too_close_to_tell": 4}, "mean_difference": 0.0636, "mean_absolute_difference_as_percent_of_the_mean_size": 12.1, "mean_absolute_difference_in_changes_between_members_as_percent_of_their_mean_size": 27.8}, "CCSD(T) against ωB97M-V": {"on_each_member's_sign": {"agree": 14, "disagree": 0}, "on_each_pair's_order": {"agree": 84, "disagree": 2, "too_close_to_tell": 5}, "mean_difference": 0.169, "mean_absolute_difference_as_percent_of_the_mean_size": 10.6, "mean_absolute_difference_in_changes_between_members_as_percent_of_their_mean_size": 17.6}}}, {"quantity": "the threshold at 0 K of dissociative ionisation, in eV", "methods_and_checks": ["A threshold is the least energy that an electron has to bring for the parts at rest, with no barrier or resonance calculated, and a negative one means that the step gives out energy. Single points in PySCF, in a triple-zeta basis with diffuse functions (quadruple zeta for CCSD(T)), on ωB97X-D3(BJ) structures, with a shared spin–orbit shift and, unless the value is vertical, zero-point energy. A member may never have been made. Each ion has the lowest form that any start reached. Other isomers weren't searched for, and may lie lower. The check that follows covers only the members that are marked as within it. On 16 measured thresholds of dissociative ionisation (of halomethanes, three hydrides and three carbonyls), ωB97M-V is off by a mean of 0.25 eV (2.1%), which passes the limit of 3% that was set beforehand, as do its trends."], "members": [{"member": "e⁻ + TiCp(OH) → Ti(OH)⁺ + Cp + 2 e⁻", "note": "ωB97M-V is 0.45 eV from CCSD(T) for this value, so the main value is unsure. In PBE0-D3(BJ) and r²SCAN-D4, Ti(OH)⁺ slid away from the electronic state that it started in.", "ωB97M-V": 10.87, "PBE0-D3(BJ)": 10.88, "r²SCAN-D4": 10.82, "B2GP-PLYP-D3(BJ)": 11.1, "CCSD(T)": 11.33}, {"member": "e⁻ + ZrCp(OH) → Zr(OH)⁺ + Cp + 2 e⁻", "ωB97M-V": 10.69, "PBE0-D3(BJ)": 10.73, "r²SCAN-D4": 10.63, "B2GP-PLYP-D3(BJ)": 10.88, "CCSD(T)": 10.89}, {"member": "e⁻ + HfCp(OH) → Hf(OH)⁺ + Cp + 2 e⁻", "note": "In ωB97M-V, HfCp(OH) is a mixture of spins (⟨S²⟩ is 0.31, against 0.00 for a pure singlet), and no energy is corrected for that. In ωB97M-V, Hf(OH)⁺ is a mixture of spins (⟨S²⟩ is 0.22, against 0.00 for a pure singlet), and no energy is corrected for that.", "ωB97M-V": 10.73, "PBE0-D3(BJ)": 10.75, "r²SCAN-D4": 10.72, "B2GP-PLYP-D3(BJ)": 10.86, "CCSD(T)": 10.77}, {"member": "e⁻ + VCp(OH) → V(OH)⁺ + Cp + 2 e⁻", "note": "ωB97M-V is 0.38 eV from CCSD(T) for this value, so the main value is unsure.", "ωB97M-V": 11.31, "PBE0-D3(BJ)": 11.36, "r²SCAN-D4": 11.4, "B2GP-PLYP-D3(BJ)": 11.42, "CCSD(T)": 11.69}, {"member": "e⁻ + CrCp(OH) → Cr(OH)⁺ + Cp + 2 e⁻", "ωB97M-V": 10.79, "PBE0-D3(BJ)": 10.84, "r²SCAN-D4": 10.95, "B2GP-PLYP-D3(BJ)": 10.86, "CCSD(T)": 11.12}, {"member": "e⁻ + MoCp(OH) → Mo(OH)⁺ + Cp + 2 e⁻", "note": "CCSD(T) is unsure, since its triples move it by 0.60 eV for this value.", "ωB97M-V": 11.49, "PBE0-D3(BJ)": 11.53, "r²SCAN-D4": 11.54, "B2GP-PLYP-D3(BJ)": 11.82, "CCSD(T)": 11.84}, {"member": "e⁻ + MnCp(OH) → Mn(OH)⁺ + Cp + 2 e⁻", "ωB97M-V": 10.7, "PBE0-D3(BJ)": 10.66, "r²SCAN-D4": 10.65, "B2GP-PLYP-D3(BJ)": 10.75, "CCSD(T)": 10.92}, {"member": "e⁻ + FeCp(OH) → Fe(OH)⁺ + Cp + 2 e⁻", "ωB97M-V": 11.17, "PBE0-D3(BJ)": 11.15, "r²SCAN-D4": 11.24, "B2GP-PLYP-D3(BJ)": 11.2, "CCSD(T)": 11.47}, {"member": "e⁻ + NiCp(OH) → Ni(OH)⁺ + Cp + 2 e⁻", "note": "ωB97M-V is 0.49 eV from CCSD(T) for this value, so the main value is unsure.", "ωB97M-V": 11.78, "PBE0-D3(BJ)": 11.79, "r²SCAN-D4": 11.98, "B2GP-PLYP-D3(BJ)": 11.89, "CCSD(T)": 12.27}, {"member": "e⁻ + PdCp(OH) → Pd(OH)⁺ + Cp + 2 e⁻", "note": "The methods disagree on the spin of PdCp(OH): the singlet is lower in B2GP-PLYP-D3(BJ), by up to 0.06 eV. The relaxed PdCp(OH) is taken as the triplet in every method. ωB97M-V is 0.44 eV from CCSD(T) for this value, so the main value is unsure.", "ωB97M-V": 11.0, "PBE0-D3(BJ)": 11.11, "r²SCAN-D4": 11.32, "B2GP-PLYP-D3(BJ)": 11.56, "CCSD(T)": 11.44}, {"member": "e⁻ + PtCp(OH) → Pt(OH)⁺ + Cp + 2 e⁻", "note": "ωB97M-V is 0.58 eV from CCSD(T) for this value, so the main value is unsure.", "ωB97M-V": 12.35, "PBE0-D3(BJ)": 12.53, "r²SCAN-D4": 12.72, "B2GP-PLYP-D3(BJ)": 13.01, "CCSD(T)": 12.93}, {"member": "e⁻ + CuCp(OH) → Cu(OH)⁺ + Cp + 2 e⁻", "note": "ωB97M-V is 0.37 eV from CCSD(T) for this value, so the main value is unsure.", "ωB97M-V": 11.27, "PBE0-D3(BJ)": 11.33, "r²SCAN-D4": 11.61, "B2GP-PLYP-D3(BJ)": 10.85, "CCSD(T)": 11.64}, {"member": "e⁻ + GeCp(OH) → Ge(OH)⁺ + Cp + 2 e⁻", "ωB97M-V": 9.54, "PBE0-D3(BJ)": 9.73, "r²SCAN-D4": 9.72, "B2GP-PLYP-D3(BJ)": 9.74, "CCSD(T)": 9.71}, {"member": "e⁻ + SnCp(OH) → Sn(OH)⁺ + Cp + 2 e⁻", "ωB97M-V": 9.32, "PBE0-D3(BJ)": 9.41, "r²SCAN-D4": 9.4, "B2GP-PLYP-D3(BJ)": 9.48, "CCSD(T)": 9.46}], "agreement": {"margin": 0.05, "all methods": {"on_each_member's_sign": {"agree": 14, "disagree": 0}, "on_each_pair's_order": {"agree": 75, "disagree": 10, "too_close_to_tell": 6}}, "PBE0-D3(BJ) against ωB97M-V": {"on_each_member's_sign": {"agree": 14, "disagree": 0}, "on_each_pair's_order": {"agree": 85, "disagree": 0, "too_close_to_tell": 6}, "mean_difference": 0.0564, "mean_absolute_difference_as_percent_of_the_mean_size": 0.6, "mean_absolute_difference_in_changes_between_members_as_percent_of_their_mean_size": 8.7}, "r²SCAN-D4 against ωB97M-V": {"on_each_member's_sign": {"agree": 14, "disagree": 0}, "on_each_pair's_order": {"agree": 84, "disagree": 3, "too_close_to_tell": 4}, "mean_difference": 0.121, "mean_absolute_difference_as_percent_of_the_mean_size": 1.3, "mean_absolute_difference_in_changes_between_members_as_percent_of_their_mean_size": 19.6}, "B2GP-PLYP-D3(BJ) against ωB97M-V": {"on_each_member's_sign": {"agree": 14, "disagree": 0}, "on_each_pair's_order": {"agree": 77, "disagree": 5, "too_close_to_tell": 9}, "mean_difference": 0.172, "mean_absolute_difference_as_percent_of_the_mean_size": 2.1, "mean_absolute_difference_in_changes_between_members_as_percent_of_their_mean_size": 30.5}, "CCSD(T) against ωB97M-V": {"on_each_member's_sign": {"agree": 14, "disagree": 0}, "on_each_pair's_order": {"agree": 86, "disagree": 0, "too_close_to_tell": 5}, "mean_difference": 0.319, "mean_absolute_difference_as_percent_of_the_mean_size": 2.9, "mean_absolute_difference_in_changes_between_members_as_percent_of_their_mean_size": 20.4}}}, {"quantity": "the threshold at 0 K of dissociative attachment, with the electron on what remains, in eV", "methods_and_checks": ["A threshold is the least energy that an electron has to bring for the parts at rest, with no barrier or resonance calculated, and a negative one means that the step gives out energy. Single points in PySCF, in a triple-zeta basis with diffuse functions (quadruple zeta for CCSD(T)), on ωB97X-D3(BJ) structures, with a shared spin–orbit shift and, unless the value is vertical, zero-point energy. A member may never have been made. Each ion has the lowest form that any start reached. Other isomers weren't searched for, and may lie lower. Thresholds of attachment aren't checked against measurements."], "members": [{"member": "e⁻ + TiCp(OH) → Ti(OH)⁻ + Cp", "ωB97M-V": 3.73, "PBE0-D3(BJ)": 3.8, "r²SCAN-D4": 3.81, "B2GP-PLYP-D3(BJ)": 3.93, "CCSD(T)": 3.94}, {"member": "e⁻ + ZrCp(OH) → Zr(OH)⁻ + Cp", "note": "In the reference determinant of B2GP-PLYP-D3(BJ), Zr(OH)⁻ is a mixture of spins (⟨S²⟩ is 2.21, against 2.00 for a pure triplet), which makes B2GP-PLYP-D3(BJ) less sure.", "ωB97M-V": 4.04, "PBE0-D3(BJ)": 4.1, "r²SCAN-D4": 4.02, "B2GP-PLYP-D3(BJ)": 4.38, "CCSD(T)": 4.1}, {"member": "e⁻ + HfCp(OH) → Hf(OH)⁻ + Cp", "note": "In ωB97M-V, HfCp(OH) is a mixture of spins (⟨S²⟩ is 0.31, against 0.00 for a pure singlet), and no energy is corrected for that. In ωB97M-V, Hf(OH)⁻ slid away from the electronic state that it started in.", "ωB97M-V": 4.47, "PBE0-D3(BJ)": 4.24, "r²SCAN-D4": 4.15, "B2GP-PLYP-D3(BJ)": 4.54, "CCSD(T)": 4.32}, {"member": "e⁻ + VCp(OH) → V(OH)⁻ + Cp", "ωB97M-V": 3.83, "PBE0-D3(BJ)": 3.91, "r²SCAN-D4": 3.94, "B2GP-PLYP-D3(BJ)": 3.98, "CCSD(T)": 4.05}, {"member": "e⁻ + CrCp(OH) → Cr(OH)⁻ + Cp", "ωB97M-V": 2.54, "PBE0-D3(BJ)": 2.61, "r²SCAN-D4": 2.58, "B2GP-PLYP-D3(BJ)": 2.69, "CCSD(T)": 2.77}, {"member": "e⁻ + MoCp(OH) → Mo(OH)⁻ + Cp", "ωB97M-V": 3.36, "PBE0-D3(BJ)": 3.45, "r²SCAN-D4": 3.29, "B2GP-PLYP-D3(BJ)": 3.72, "CCSD(T)": 3.45}, {"member": "e⁻ + MnCp(OH) → Mn(OH)⁻ + Cp", "ωB97M-V": 2.24, "PBE0-D3(BJ)": 2.36, "r²SCAN-D4": 2.35, "B2GP-PLYP-D3(BJ)": 2.36, "CCSD(T)": 2.39}, {"member": "e⁻ + FeCp(OH) → Fe(OH)⁻ + Cp", "ωB97M-V": 2.43, "PBE0-D3(BJ)": 2.45, "r²SCAN-D4": 2.41, "B2GP-PLYP-D3(BJ)": 2.51, "CCSD(T)": 2.61}, {"member": "e⁻ + NiCp(OH) → Ni(OH)⁻ + Cp", "note": "The methods disagree on the spin of Ni(OH)⁻: the singlet is lower in B2GP-PLYP-D3(BJ), by up to 0.42 eV. The relaxed Ni(OH)⁻ is taken as the triplet in every method. ωB97M-V is 0.39 eV from CCSD(T) for this value, so the main value is unsure.", "ωB97M-V": 2.45, "PBE0-D3(BJ)": 2.39, "r²SCAN-D4": 2.5, "B2GP-PLYP-D3(BJ)": 2.65, "CCSD(T)": 2.84}, {"member": "e⁻ + PdCp(OH) → Pd(OH)⁻ + Cp", "note": "The methods disagree on the spin of PdCp(OH): the singlet is lower in B2GP-PLYP-D3(BJ), by up to 0.06 eV. The relaxed PdCp(OH) is taken as the triplet in every method.", "ωB97M-V": 0.87, "PBE0-D3(BJ)": 1.03, "r²SCAN-D4": 1.15, "B2GP-PLYP-D3(BJ)": 0.84, "CCSD(T)": 0.93}, {"member": "e⁻ + PtCp(OH) → Pt(OH)⁻ + Cp", "ωB97M-V": 1.58, "PBE0-D3(BJ)": 1.64, "r²SCAN-D4": 1.66, "B2GP-PLYP-D3(BJ)": 1.82, "CCSD(T)": 1.65}, {"member": "e⁻ + CuCp(OH) → Cu(OH)⁻ + Cp", "note": "The double hybrid lies 0.70 eV outside the other functionals' range for this value. Either side may be wrong, as where one determinant describes a species badly.", "ωB97M-V": 1.16, "PBE0-D3(BJ)": 1.18, "r²SCAN-D4": 1.32, "B2GP-PLYP-D3(BJ)": 0.47, "CCSD(T)": 1.31}, {"member": "e⁻ + GeCp(OH) → Ge(OH)⁻ + Cp", "ωB97M-V": 2.24, "PBE0-D3(BJ)": 2.15, "r²SCAN-D4": 2.01, "B2GP-PLYP-D3(BJ)": 2.38, "CCSD(T)": 2.23}, {"member": "e⁻ + SnCp(OH) → Sn(OH)⁻ + Cp", "ωB97M-V": 1.85, "PBE0-D3(BJ)": 1.76, "r²SCAN-D4": 1.64, "B2GP-PLYP-D3(BJ)": 2.03, "CCSD(T)": 1.88}], "agreement": {"margin": 0.05, "all methods": {"on_each_member's_sign": {"agree": 14, "disagree": 0}, "on_each_pair's_order": {"agree": 83, "disagree": 3, "too_close_to_tell": 5}}, "PBE0-D3(BJ) against ωB97M-V": {"on_each_member's_sign": {"agree": 14, "disagree": 0}, "on_each_pair's_order": {"agree": 88, "disagree": 0, "too_close_to_tell": 3}, "mean_difference": 0.02, "mean_absolute_difference_as_percent_of_the_mean_size": 3.3, "mean_absolute_difference_in_changes_between_members_as_percent_of_their_mean_size": 8.8}, "r²SCAN-D4 against ωB97M-V": {"on_each_member's_sign": {"agree": 14, "disagree": 0}, "on_each_pair's_order": {"agree": 88, "disagree": 0, "too_close_to_tell": 3}, "mean_difference": 0.00286, "mean_absolute_difference_as_percent_of_the_mean_size": 4.8, "mean_absolute_difference_in_changes_between_members_as_percent_of_their_mean_size": 14.4}, "B2GP-PLYP-D3(BJ) against ωB97M-V": {"on_each_member's_sign": {"agree": 14, "disagree": 0}, "on_each_pair's_order": {"agree": 86, "disagree": 1, "too_close_to_tell": 4}, "mean_difference": 0.108, "mean_absolute_difference_as_percent_of_the_mean_size": 8.0, "mean_absolute_difference_in_changes_between_members_as_percent_of_their_mean_size": 17.4}, "CCSD(T) against ωB97M-V": {"on_each_member's_sign": {"agree": 14, "disagree": 0}, "on_each_pair's_order": {"agree": 87, "disagree": 1, "too_close_to_tell": 3}, "mean_difference": 0.12, "mean_absolute_difference_as_percent_of_the_mean_size": 5.4, "mean_absolute_difference_in_changes_between_members_as_percent_of_their_mean_size": 11.2}}}]}